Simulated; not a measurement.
{"formula": "Ba3Sr3NbO8", "space_group": "R-3m", "property": "phonon spectrum", "method": {"name": "harmonic phonons by finite displacements in r²SCAN", "program": "The DFT code for the forces and phonopy 4.13 for the interpolation, with our own scripts for the force constants and sums", "known_error": "In our tests on crystals that r²SCAN makes magnetic metals, the highest optical frequency at Γ, without any longitudinal shift, was typically 4% from the measured one and at worst 19% (12 crystals), but it gave a stable ferromagnet (hcp Co) a large imaginary mode in two programs."}, "notes": ["The force constants are from frozen waves at 4 distinct wavevectors, on a superlattice that is at least 14 Å across. The softest waves were calculated again with more k-points.", "The electrons are smeared by 0.15 eV, which weakens any anomaly that comes from the Fermi surface.", "The sums over the modes are given whether or not the crystal survives to each temperature, and leave out anharmonicity, thermal expansion, the electrons' part and the spins' part.", "The k-points can move a metal's low modes far: in our tests a denser mesh raised one by half in one metal, and made a large imaginary one real in another.", "The spectrum is that of this magnetic state, and weak moments that the real metal lacks could hide an instability.", "An instability that the Fermi surface causes between the calculated wavevectors could be missed, as could a weak one to a uniform strain.", "The Debye temperature is that of a Debye spectrum with the same mean frequency, and can lie far from the usual one, which rests on the sound waves.", "The dispersion's lines are in the reciprocal axes of the conventional cell, and run from Γ up to the wave that doubles the primitive cell. A point with * is interpolated, which is least sure for the lowest branches, and can make a real mode imaginary.", "Wavevectors q are in the reciprocal axes of the conventional cell.", "The remaining notes are on the crystal's structure and ground state.", "Without a U, r²SCAN can turn an insulating oxide or halide with moments into a metal.", "r²SCAN can give a metal moments that are too large, or that the real one lacks, and can choose the wrong order."], "caution": "Some of these results are doubtful; see the notes after them.", "structure": {"cell": {"a": 7.274, "c": 18.722}, "sites": [["Ba", "9d", 0.5, 0, 0.5], ["Sr", "9e", 0.5, 0, 0], ["Nb", "3a", 0, 0, 0], ["O", "6c", 0, 0, 0.2573], ["O", "18h", 0.1322, 0.8678, 0.0612]], "relaxed_in": "r²SCAN", "starting_structure": "a calculated one from the Alexandria database"}, "values": {"has_imaginary_modes": null, "highest_frequency_cm-1": 631, "optical_frequencies_at_gamma_cm-1": [9, 42, 42, 84, 84, 94, 94, 103, 105, 105, 106, 139, 146, 146, 160, 167, 167, 215, 217, 217, 229, 229, 230, 235, 243, 243, 243, 303, 303, 312, 315, 349, 349, 372, 382, 382, 409, 409, 411, 454, 454, 607], "frequencies_at_zone_boundary_cm-1": {"q = (0, 0, 3/2)": [22, 50, 50, 54, 54, 89, 96, 96, 97, 97, 103, 103, 104, 128, 136, 142, 142, 154, 169, 169, 198, 198, 204, 209, 237, 237, 260, 270, 283, 283, 284, 284, 290, 302, 345, 364, 364, 391, 391, 399, 426, 426, 427, 427, 624], "q = (0, 1/2, 1)": [33, 50, 58, 60, 80, 83, 88, 91, 91, 95, 108, 108, 117, 133, 133, 146, 154, 156, 164, 169, 180, 186, 193, 226, 226, 228, 245, 250, 254, 283, 296, 301, 319, 339, 357, 362, 371, 385, 389, 396, 402, 405, 412, 447, 631], "q = (1/2, 0, 1/2)": [34, 45, 46, 64, 67, 74, 82, 87, 94, 106, 111, 121, 121, 122, 128, 141, 151, 162, 166, 173, 190, 202, 210, 211, 230, 236, 252, 270, 284, 284, 286, 287, 294, 331, 337, 367, 371, 384, 389, 402, 418, 420, 423, 427, 625]}, "dispersion_cm-1": {"(ζ, 0, 0)": {"ζ = 0": [0, 0, 0, 9, 42, 42, 84, 84, 94, 94, 103, 105, 105, 106, 139, 146, 146, 160, 167, 167, 215, 217, 217, 229, 229, 230, 235, 243, 243, 243, 303, 303, 312, 315, 349, 349, 372, 382, 382, 409, 409, 411, 454, 454, 607], "ζ = 3/4*": [28, 46, 54, 57, 65, 82, 85, 89, 95, 101, 103, 113, 114, 121, 134, 141, 152, 158, 167, 167, 197, 200, 203, 204, 234, 240, 250, 258, 281, 283, 284, 286, 308, 327, 341, 362, 364, 386, 390, 396, 407, 422, 428, 441, 625], "ζ = 3/2": [33, 50, 58, 60, 80, 83, 88, 91, 91, 95, 108, 108, 117, 133, 133, 146, 154, 156, 164, 169, 180, 186, 193, 226, 226, 228, 245, 250, 254, 283, 296, 301, 319, 339, 357, 362, 371, 385, 389, 396, 402, 405, 412, 447, 631]}, "(ζ, ζ, 0)": {"ζ = 0": [0, 0, 0, 9, 42, 42, 84, 84, 94, 94, 103, 105, 105, 106, 139, 146, 146, 160, 167, 167, 215, 217, 217, 229, 229, 230, 235, 243, 243, 243, 303, 303, 312, 315, 349, 349, 372, 382, 382, 409, 409, 411, 454, 454, 607], "ζ = 1/3*": [40, 49, 57, 62, 71, 73, 80, 86, 103, 107, 110, 113, 122, 125, 137, 143, 147, 161, 165, 177, 180, 194, 194, 209, 236, 237, 251, 257, 264, 277, 291, 292, 326, 330, 356, 365, 367, 383, 386, 401, 405, 413, 425, 431, 630], "ζ = 1/2": [33, 50, 58, 60, 80, 83, 88, 91, 91, 95, 108, 108, 117, 133, 133, 146, 154, 156, 164, 169, 180, 186, 193, 226, 226, 228, 245, 250, 254, 283, 296, 301, 319, 339, 357, 362, 371, 385, 389, 396, 402, 405, 412, 447, 631]}, "(0, 0, ζ)": {"ζ = 0": [0, 0, 0, 9, 42, 42, 84, 84, 94, 94, 103, 105, 105, 106, 139, 146, 146, 160, 167, 167, 215, 217, 217, 229, 229, 230, 235, 243, 243, 243, 303, 303, 312, 315, 349, 349, 372, 382, 382, 409, 409, 411, 454, 454, 607], "ζ = 3/4*": [16, 34, 34, 50, 50, 71, 90, 90, 96, 96, 105, 105, 105, 109, 142, 144, 144, 159, 168, 168, 210, 212, 212, 217, 230, 230, 254, 257, 259, 259, 298, 298, 301, 312, 346, 354, 354, 397, 397, 403, 403, 408, 447, 447, 616], "ζ = 3/2": [22, 50, 50, 54, 54, 89, 96, 96, 97, 97, 103, 103, 104, 128, 136, 142, 142, 154, 169, 169, 198, 198, 204, 209, 237, 237, 260, 270, 283, 283, 284, 284, 290, 302, 345, 364, 364, 391, 391, 399, 426, 426, 427, 427, 624]}}, "density_of_states": {"bin_width_cm-1": 40, "percent_of_modes": [3, 10, 16, 10, 10, 8, 9, 7, 6, 9, 8, 2, 0, 0, 0, 2]}, "mean_frequency_cm-1": 226, "mean_frequency_by_element_cm-1": {"Ba": 91, "Sr": 127, "Nb": 226, "O": 315}, "debye_temperature_of_the_mean_frequency_K": 434, "widest_gap_cm-1": 153, "branch_groups": [{"branches": 44, "range_cm-1": [0, 454], "kinetic_energy_percent": {"O": 52, "Ba": 20, "Sr": 20}}, {"branches": 1, "range_cm-1": [607, 631], "kinetic_energy_percent": {"O": 100}}], "zero_point_energy_meV_per_atom": 42.1, "vibrational_free_energy_meV_per_atom": {"50 K": 41, "100 K": 38, "200 K": 21, "298 K": -5, "600 K": -125, "1000 K": -344}, "vibrational_entropy_J_per_K_mol_atoms": {"50 K": 3.6, "100 K": 10.0, "200 K": 21.3, "298 K": 29.6, "600 K": 45.9, "1000 K": 58.4}, "isochoric_heat_capacity_J_per_K_mol_atoms": {"50 K": 6.1, "100 K": 12.7, "200 K": 19.5, "298 K": 22.1, "600 K": 24.1, "1000 K": 24.6}, "isochoric_specific_heat_at_298_K_J_per_g_K": 0.37, "mean_on_site_force_constant_N_per_m": {"Ba": 84, "Sr": 98, "Nb": 348, "O": 105}, "rms_displacement_along_one_axis_at_298_K_Å": null, "rms_displacement_along_one_axis_at_0_K_Å": null, "rms_displacement_by_axis_at_298_K_Å": null}, "ground_state": {"method": "r²SCAN", "program": "dft", "energy_above_hull_meV_per_atom": 90, "magnetic_order": "ferromagnetic", "kind_of_order_is_decided_in_this_method": false}, "notes_on_the_results": {"notes": ["The zone's boundary is listed only where a wave doubles the cell. The softest mode there has 99% of its kinetic energy on Ba, and moves the atoms mostly perpendicular to c. Ba moves furthest.", "A mode at Γ or on the zone's boundary is too soft, beside the calculation's noise, to be sure of its frequency or that it's real, so the displacements are unsettled and may be far off, and the sums at 50 to 200 K are less sure than the rest.", "It's calculated as a metal, without LO–TO splitting, so if the real crystal has a gap, the top of each band of modes may be too low.", "The forces are those of its calculated ferromagnetic order at 0 K.", "The remaining notes are on the crystal's structure and ground state.", "The magnetic order is undecided, since no order with opposed spins was tried.", "The ground state's Fermi level lies about 1.0 eV above a gap of about 2.8 eV, with 1 electron between them for every 15 atoms."]}, "run_times": {"this_property": ["r²SCAN single point, 57 runs (spin-polarised): from 30 s (15 atoms, 200 k-points) to 14 min (30 atoms, 256 k-points) on 16 vCPUs, summing to 3.4 h.", "phonopy, phonon spectrum and thermal properties from given force constants (15 atoms): 2 s on 4 vCPUs (AMD EPYC).", "phonopy, phonon density of states from given force constants (15 atoms): 2 s on 4 vCPUs (AMD EPYC).", "phonopy, phonon dispersion from given force constants (15 atoms): 2 s on 4 vCPUs (AMD EPYC).", "Together these used 54 vCPU-hours."]}}